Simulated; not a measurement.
{"material": "amorphous SiO₂/largely crystalline HfO₂ with an oxide layer of 75% Nd and 25% Mo", "family": "dipole layers between amorphous silica and largely crystalline hafnia", "design": {"dopant": "Nd", "codopant": "Mo", "share": 25}, "added_cations_1e14_per_cm2": {"Mo": 1.81, "Nd": 5.44}, "method": "Learned potentials made this structure. NEP89 quenched the two films, and PET-MAD relaxed them, and then, with every mass set to 25 u, melted the middle of the stack at 5000 K, held it at 3200 K for 4.5 ps, cooled it to 1400 K in 9 ps and then to 100 K, and relaxed it. r²SCAN in our DFT code at 500 eV (PAW, Γ point, dipole correction) then relaxed it for up to 12 steps, towards 0.12 eV/Å. Atoms tagged 0 stayed where the potentials put them, and those tagged 2 moved as one body. The undoped stacks' and crystalline oxides' values were calculated beforehand in our DFT code, with the same PAW files. A threshold shift is the vacuum step of a blank, which is the same stack with a layer of HfO₂, less this stack's. The learned potential is poor for open 4f shells, so it melted La in place of Nd, and only the DFT relaxation tells the two apart. There Nd is trivalent, with its 4f electrons held in the core, so their levels are left out of the gap.", "check_against_measurements": "This method missed its check: for six elements, differences between mean shifts were 0.32 V off, where 0.25 was allowed and predicting no change gives 0.44. That supports a large change's direction, and not its size. The other quantities are unchecked. No measured shift was compared for Mo. No measured shift was compared for Nd.", "limits": "There is no silicon channel, gate metal or fixed charge, and the layer was put at the interface by hand. The potentials have no explicit long-range electrostatics. PET-MAD's energies favour large dipoles more than r²SCAN's do, so it probably exaggerates differences between layers. The slab's free faces can set its gap. The melt's height is fixed by an assumed volume for each oxide, which the added thickness mostly repeats.", "note": "This is one small glass. Its step scatters from glass to glass by 0.6 to 1.2 V, depending on the layer, so only the mean of many is a prediction. A state's shares are as our DFT code divides it among the atoms, and another division would give other shares.", "caution": "Some of these results are doubtful; see the notes after them.", "zero_of_the_shifts": "The blank only adds HfO₂ to HfO₂, which should shift nothing, yet its vacuum step lies 0.26 ± 0.05 V from that of the stack with no layer, for an unknown cause. So the zero of these shifts is unsure by about that much, and those from the blank were mostly more negative than the measured ones.", "threshold_shift_of_all_cells_V": {"mean": -0.444, "standard_error": 0.076, "cells": 126, "mean_from_the_stack_with_no_layer": -0.181}, "r2SCAN": {"vacuum_step_hafnia_less_silica_eV": -0.733, "slab_gap_eV": 1.444, "highest_filled_state_shares": {"Si": 0.01, "O": 0.93, "Hf": 0.0, "Nd": 0.06, "Mo": 0.0}, "lowest_empty_state_shares": {"Si": 0.01, "O": 0.38, "Hf": 0.01, "Nd": 0.01, "Mo": 0.59}, "threshold_shift_V": -1.12, "largest_force_left_eV_per_angstrom": 0.103, "dopants": {"Mo": {"effective_coordination_number": 4.0, "oxygen_bond_angstrom": 1.791, "share_of_its_oxygens_on_Si": 0.22, "share_of_its_oxygens_on_Hf": 0.56}, "Nd": {"effective_coordination_number": 5.55, "oxygen_bond_angstrom": 2.384, "share_of_its_oxygens_on_Si": 0.38, "share_of_its_oxygens_on_Hf": 0.59}}, "Si_O_Si_bridges": 43, "oxygens_on_one_Si": 10, "O_O_bonds": 0}, "structure_from_the_learned_potentials": {"cell_angstrom": [10.5, 10.5, 30.0], "elements": "Si Si Si O O O O O Si O O O O O O O O O Si O Si O O O Si O O O O O Si O Si O O Si Si O Si Si Si O O O Si O O O Si O O Si O Si Si O O O O O O O O Si O O O Si Si O Si Si Hf O O Hf Hf O Hf O O O O O O Hf O Hf O Hf Hf O O Hf Hf O O O O Hf O O Hf O O O O Hf Hf Hf O Hf O O O O O Hf O O O O O Hf O Hf Hf O Hf O O O Hf O Hf O O O O O Hf O O O O Nd Nd O Nd O O O O Nd O Mo Nd Nd O O O O Mo O O O O", "tags": "10100011001001011011010010101011010110001111011001101101000110010101100012212221222112122222121212221112112111221111212111212122111122222121112111111111111111111111111", "positions_angstrom": [[5.963, 7.716, 11.399], [5.356, 6.507, 5.971], [5.542, 1.553, 9.303], [4.18, 5.397, 5.81], [1.628, 4.806, 5.738], [1.114, 8.47, 7.905], [4.707, 2.24, 10.519], [5.283, 4.037, 12.316], [8.049, 5.33, 6.182], [6.78, 2.412, 8.635], [0.31, 10.35, 12.358], [6.089, 2.103, 6.119], [2.906, 4.525, 8.034], [1.746, 0.763, 10.263], [0.042, 10.028, 6.106], [9.216, 1.647, 13.324], [5.885, 9.24, 12.06], [6.75, 5.894, 5.377], [2.891, 5.587, 9.246], [4.809, 6.739, 12.005], [1.043, 8.726, 6.312], [5.617, 7.909, 9.828], [2.514, 9.02, 5.753], [9.442, 9.755, 8.439], [0.584, 1.716, 9.629], [4.476, 9.098, 7.657], [7.419, 7.186, 11.807], [7.927, 3.803, 6.691], [2.815, 9.474, 12.117], [8.487, 1.21, 6.888], [0.404, 4.614, 10.485], [0.768, 8.889, 10.46], [0.017, 8.71, 9.062], [0.345, 4.661, 12.115], [3.513, 2.834, 6.097], [1.591, 10.05, 11.351], [9.499, 0.809, 12.033], [0.571, 7.324, 5.652], [4.574, 1.642, 6.47], [4.758, 7.742, 8.491], [5.168, 2.416, 12.092], [9.762, 1.5, 10.567], [6.25, 0.208, 9.914], [6.559, 1.532, 12.088], [0.358, 5.767, 6.091], [0.98, 3.257, 9.85], [9.174, 9.074, 16.79], [5.62, 6.753, 7.553], [9.351, 6.058, 8.617], [1.464, 5.765, 10.022], [9.422, 4.991, 9.863], [4.083, 9.208, 6.076], [3.913, 5.026, 10.348], [1.346, 5.362, 13.245], [9.804, 0.37, 7.31], [9.549, 7.453, 9.421], [4.896, 7.964, 5.352], [0.142, 5.61, 7.712], [4.504, 1.344, 8.075], [8.319, 10.161, 11.672], [2.895, 5.075, 12.827], [0.369, 1.413, 8.015], [4.37, 0.25, 5.652], [4.243, 5.219, 11.925], [9.456, 5.36, 5.356], [6.174, 1.027, 16.903], [3.315, 7.041, 8.657], [10.124, 8.382, 15.693], [6.716, 0.032, 11.476], [8.207, 6.273, 7.503], [3.06, 4.377, 6.411], [7.349, 2.369, 7.099], [5.204, 1.031, 14.981], [9.899, 5.194, 24.592], [6.402, 8.001, 24.648], [4.659, 5.024, 20.484], [1.152, 9.152, 24.217], [9.901, 10.444, 24.593], [8.149, 3.901, 24.221], [3.339, 0.777, 16.508], [1.151, 7.682, 22.826], [1.149, 5.157, 22.634], [2.899, 5.194, 24.588], [4.855, 8.86, 19.374], [1.016, 9.235, 15.55], [2.901, 1.318, 23.118], [1.064, 6.944, 13.195], [8.152, 9.151, 24.221], [6.397, 2.751, 24.648], [6.4, 1.315, 23.123], [1.15, 3.902, 24.216], [8.148, 2.43, 22.835], [6.412, 3.72, 20.145], [2.901, 6.568, 23.118], [6.36, 7.424, 18.984], [4.659, 10.407, 22.635], [6.437, 6.35, 20.952], [2.901, 8.004, 24.643], [4.656, 5.158, 22.636], [4.651, 3.902, 24.218], [9.514, 3.758, 19.647], [1.143, 9.236, 18.707], [1.102, 10.432, 20.479], [8.151, 7.681, 22.832], [5.953, 3.739, 17.596], [3.341, 3.739, 20.027], [8.15, 5.154, 22.638], [2.946, 7.692, 19.174], [8.336, 10.474, 20.555], [1.622, 0.004, 17.119], [4.653, 7.682, 22.83], [9.898, 1.316, 23.121], [9.235, 8.3, 14.334], [7.615, 8.863, 19.616], [9.946, 9.235, 20.642], [2.968, 6.327, 20.934], [8.15, 10.405, 22.638], [8.141, 5.042, 20.458], [6.4, 5.192, 24.595], [6.182, 8.328, 17.199], [7.912, 6.116, 18.758], [2.901, 5.64, 16.437], [1.149, 10.407, 22.634], [4.8, 9.857, 17.399], [9.904, 8.003, 24.644], [4.366, 10.4, 20.627], [4.654, 9.152, 24.219], [1.148, 2.431, 22.827], [9.99, 2.322, 18.29], [6.378, 0.888, 20.847], [4.587, 6.33, 18.911], [9.78, 6.203, 20.911], [6.402, 6.565, 23.122], [4.651, 2.432, 22.829], [9.9, 6.566, 23.12], [6.401, 10.442, 24.597], [2.902, 10.444, 24.587], [1.093, 1.298, 18.903], [2.898, 2.754, 24.642], [1.422, 6.347, 18.501], [6.288, 2.039, 18.907], [2.834, 1.094, 21.059], [9.901, 2.753, 24.646], [9.941, 1.216, 21.021], [4.639, 0.909, 18.908], [8.607, 0.869, 15.402], [9.581, 7.805, 12.151], [3.144, 8.728, 17.388], [1.29, 4.564, 20.329], [1.004, 4.857, 14.776], [7.254, 5.59, 15.731], [8.606, 3.156, 16.742], [0.805, 3.937, 17.505], [9.766, 7.745, 18.887], [4.714, 9.62, 15.295], [1.249, 5.425, 16.618], [6.582, 8.042, 14.911], [3.05, 8.274, 14.174], [2.741, 9.088, 20.648], [0.068, 1.234, 16.618], [4.736, 7.053, 14.573], [6.481, 2.91, 14.925], [7.059, 3.952, 16.231], [0.026, 6.875, 16.302], [6.806, 0.067, 14.371], [4.328, 1.773, 13.306], [8.231, 1.295, 18.858]]}, "structure_after_r2SCAN": {"cell_angstrom": [10.5, 10.5, 30.0], "elements": "Si Si Si O O O O O Si O O O O O O O O O Si O Si O O O Si O O O O O Si O Si O O Si Si O Si Si Si O O O Si O O O Si O O Si O Si Si O O O O O O O O Si O O O Si Si O Si Si Hf O O Hf Hf O Hf O O O O O O Hf O Hf O Hf Hf O O Hf Hf O O O O Hf O O Hf O O O O Hf Hf Hf O Hf O O O O O Hf O O O O O Hf O Hf Hf O Hf O O O Hf O Hf O O O O O Hf O O O O Nd Nd O Nd O O O O Nd O Mo Nd Nd O O O O Mo O O O O", "tags": "10100011001001011011010010101011010110001111011001101101000110010101100012212221222112122222121212221112112111221111212111212122111122222121112111111111111111111111111", "positions_angstrom": [[5.942, 7.802, 11.377], [5.356, 6.507, 5.971], [5.519, 1.606, 9.299], [4.18, 5.397, 5.81], [1.628, 4.806, 5.738], [1.114, 8.47, 7.905], [4.678, 2.415, 10.418], [5.221, 4.184, 12.306], [8.049, 5.33, 6.182], [6.78, 2.412, 8.635], [0.203, 10.419, 12.346], [6.089, 2.103, 6.119], [2.906, 4.525, 8.034], [1.7, 0.812, 10.288], [0.042, 10.028, 6.106], [9.114, 1.754, 13.333], [5.827, 9.308, 12.078], [6.75, 5.894, 5.377], [2.851, 5.601, 9.239], [4.796, 6.838, 11.972], [1.043, 8.726, 6.312], [5.621, 7.983, 9.804], [2.514, 9.02, 5.753], [9.442, 9.755, 8.439], [0.549, 1.76, 9.632], [4.476, 9.098, 7.657], [7.404, 7.298, 11.764], [7.927, 3.803, 6.691], [2.72, 9.562, 12.196], [8.487, 1.21, 6.888], [0.366, 4.657, 10.472], [0.719, 8.941, 10.478], [0.017, 8.71, 9.062], [0.298, 4.753, 12.09], [3.513, 2.834, 6.097], [1.519, 10.115, 11.383], [9.419, 0.922, 12.046], [0.571, 7.324, 5.652], [4.574, 1.642, 6.47], [4.758, 7.742, 8.491], [5.078, 2.59, 11.993], [9.717, 1.58, 10.566], [6.152, 0.268, 9.972], [6.451, 1.682, 12.057], [0.358, 5.767, 6.091], [0.959, 3.299, 9.845], [8.934, 9.452, 16.665], [5.62, 6.753, 7.553], [9.351, 6.058, 8.617], [1.408, 5.806, 9.974], [9.379, 4.975, 9.835], [4.083, 9.208, 6.076], [3.833, 5.083, 10.384], [1.244, 5.552, 13.192], [9.804, 0.37, 7.31], [9.559, 7.45, 9.426], [4.896, 7.964, 5.352], [0.142, 5.61, 7.712], [4.504, 1.344, 8.075], [8.232, 10.286, 11.685], [2.806, 5.246, 12.843], [0.369, 1.413, 8.015], [4.37, 0.25, 5.652], [4.165, 5.358, 11.946], [9.456, 5.36, 5.356], [5.963, 1.324, 16.692], [3.315, 7.041, 8.657], [9.849, 8.686, 15.584], [6.624, 0.143, 11.54], [8.207, 6.273, 7.503], [3.06, 4.377, 6.411], [7.349, 2.369, 7.099], [5.015, 1.261, 14.781], [9.632, 5.601, 24.363], [6.136, 8.408, 24.418], [4.38, 5.396, 20.26], [0.886, 9.559, 23.988], [9.634, 10.851, 24.364], [7.883, 4.308, 23.992], [3.103, 1.061, 16.277], [0.884, 8.089, 22.597], [0.883, 5.565, 22.405], [2.633, 5.601, 24.359], [4.605, 9.234, 19.168], [0.746, 9.516, 15.405], [2.634, 1.725, 22.889], [0.938, 7.13, 13.102], [7.886, 9.558, 23.992], [6.131, 3.158, 24.419], [6.133, 1.722, 22.894], [0.884, 4.309, 23.987], [7.882, 2.837, 22.606], [6.143, 4.124, 19.88], [2.635, 6.975, 22.889], [6.115, 7.788, 18.79], [4.392, 10.814, 22.406], [6.177, 6.741, 20.727], [2.635, 8.411, 24.414], [4.39, 5.565, 22.407], [4.384, 4.309, 23.989], [9.283, 4.15, 19.48], [0.93, 9.542, 18.517], [0.863, 10.784, 20.27], [7.885, 8.088, 22.603], [5.739, 4.061, 17.296], [3.034, 4.157, 19.811], [7.883, 5.562, 22.409], [2.676, 8.067, 18.992], [8.073, 10.863, 20.329], [1.368, 0.347, 16.929], [4.387, 8.089, 22.601], [9.632, 1.723, 22.892], [8.958, 8.508, 14.248], [7.37, 9.234, 19.414], [9.688, 9.626, 20.438], [2.701, 6.737, 20.721], [7.883, 10.813, 22.409], [7.89, 5.428, 20.229], [6.134, 5.599, 24.366], [5.971, 8.674, 16.997], [7.691, 6.511, 18.537], [2.634, 6.085, 16.366], [0.882, 10.814, 22.405], [4.557, 10.168, 17.204], [9.637, 8.41, 24.415], [4.118, 10.806, 20.402], [4.388, 9.559, 23.99], [0.882, 2.838, 22.598], [9.782, 2.668, 18.149], [6.121, 1.294, 20.62], [4.325, 6.71, 18.7], [9.51, 6.622, 20.687], [6.136, 6.972, 22.893], [4.385, 2.839, 22.6], [9.633, 6.974, 22.891], [6.135, 10.849, 24.368], [2.636, 10.851, 24.358], [0.887, 1.608, 18.69], [2.632, 3.161, 24.413], [1.106, 6.72, 18.403], [6.03, 2.419, 18.663], [2.585, 1.481, 20.834], [9.634, 3.16, 24.416], [9.684, 1.611, 20.766], [4.394, 1.284, 18.667], [8.304, 1.172, 15.4], [9.484, 8.036, 12.13], [2.911, 9.028, 17.15], [0.996, 5.048, 20.116], [0.816, 5.118, 14.727], [7.07, 5.879, 15.4], [8.417, 3.491, 16.551], [0.61, 4.267, 17.454], [9.505, 8.127, 18.74], [4.495, 9.871, 15.102], [0.996, 5.758, 16.531], [6.327, 8.305, 14.751], [2.793, 8.485, 14.285], [2.511, 9.476, 20.461], [-0.177, 1.574, 16.46], [4.486, 7.234, 14.526], [6.366, 3.111, 14.694], [6.883, 4.252, 15.955], [-0.248, 7.189, 16.22], [6.624, 0.251, 14.231], [4.126, 1.953, 13.116], [7.97, 1.676, 18.63]]}, "notes_on_the_results": {"known_limit": "Where our DFT code holds a lanthanide's 4f shell in the core, it uses pslibrary's PAW files with an added f projector. That projector was set by agreement with VASP, so a repeat in VASP isn't wholly independent. "}, "run_times": ["melt and quench of 2 cells with the learned potential PET-MAD, 64 runs (167 atoms): 3,159 to 6,174 s each on 4 vCPUs (AMD EPYC).", "r²SCAN relaxation in our DFT code, 128 runs (167 atoms): 173 to 892 s each on 16 vCPUs (AMD EPYC, Intel Xeon).", "HSE06 single point in our DFT code, 4 runs (167 atoms): 528 to 905 s each on 16 vCPUs (AMD EPYC)."]}